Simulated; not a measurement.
{"formula": "YMg3Pd", "space_group": "P2_1/m", "property": "Bader charges", "method": {"name": "r²SCAN, with Bader's analysis of the density", "program": "our DFT code", "known_error": "In our tests on over 100 crystals, our DFT code's and VASP's mean charges of an element differed by 0.01 e in the median, and by about 0.3 e at most, in perchlorates, where our DFT code's match a calculation with all the electrons."}, "notes": ["Sites are numbered by element in the order of the structure's list, and are given only where an element's atoms differ by 0.05 e or more.", "A Bader charge is not an oxidation state: in a salt it's usually smaller, and in an alloy it also counts how the atoms share the space.", "Our own script averages the atoms' charges, and gives any maximum of the density on a bond between two like atoms of a non-metal or metalloid to those atoms.", "Electrons between the atoms, as in an electride, count as an atom's unless the density has a maximum there."], "structure": {"cell": {"a": 5.44, "b": 5.817, "c": 7.417, "beta": 108.01}, "sites": [["Y", "2e", 0.1028, 0.25, 0.3932], ["Mg", "2e", 0.0272, 0.25, 0.8963], ["Mg", "4f", 0.4953, 0, 0.7962], ["Pd", "2e", 0.669, 0.25, 0.5356]], "relaxed_in": "r²SCAN", "starting_structure": "a calculated one from the Alexandria database"}, "values": {"mean_charges_e": {"Y": 1.5, "Mg": 0.71, "Pd": -3.65}, "charges_of_unlike_sites_e": {"Mg1": 0.55, "Mg2": 0.8}, "mean_basin_volumes_Å3": {"Y": 18.6, "Mg": 15.7, "Pd": 45.8}}, "ground_state": {"method": "r²SCAN", "program": "our DFT code", "energy_above_hull_meV_per_atom": 28, "magnetic_order": "none"}, "run_times": {"this_property": ["Our DFT code, r²SCAN single point with Bader charges (10 atoms, 420 k-points): 20 s on 16 vCPUs (AMD EPYC)."]}}